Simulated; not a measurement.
{"property": "formation energy and charge levels of a defect in a 2D semiconductor or insulator", "host": "monolayer MoS₂ (2H)", "formula": "MoS2", "defect": "a vacancy on a site of S beside a vacancy on a site of S across the layer", "symbol": "v_S–v_S(across)", "series": ["Atoms on a site of S, beside a vacancy on a site of S across the layer, in monolayer MoS₂, with what is put in changing", "Monolayers with a vacancy on the site of an anion beside a vacancy on the site of an anion across the layer, with the host changing"], "method": "Plane-wave PAW DFT in our DFT code, on a free-standing monolayer that repeats only in its plane, with no symmetry and no vibrations. r²SCAN+rVV10 made 59 rough relaxations in a cell of 48 sites at one k-point, from different sites, remade bonds, random moves and net spins, and from the lowest neutral shapes among 120 relaxations in the learned potential PET-MAD and in another. r²SCAN+rVV10 relaxed the lowest few at each charge in the main cell of 108 sites at Γ, and HSE06, which has no dispersion here, relaxed the lowest few of those, and each charge's shape at the next. r²SCAN+rVV10 also tried HSE06's lowest. rev-vdW-DF2 relaxed only r²SCAN+rVV10's lowest, or failing that HSE06's. Each of these three functionals has its own lattice, which is held. Forces were brought under 0.025 eV/Å. The charges from −2 to +2 were tried. The screened hybrid is a single point on HSE06's structure. It is r²SCAN with a share of exact exchange that follows the sheet's calculated screening, from 6% at short range to 100% at long range. Spin–orbit coupling is only in the values that name it, which are single points with any moment along the normal. Each listed charge's lowest state in the main cell was tested by our DFT code's search for lower electronic states. A charged cell is corrected to a lone defect by our own form of the dielectric-slab correction (after Komsa and others, Phys. Rev. X 4, 031044), with r²SCAN+rVV10's static polarisabilities and the far atoms' potentials.", "lab_check_and_known_error": "This kind missed its lab check for levels, sites and ionisation energies, and passed it for the type of doping. The levels were measured by tunnelling in Mo and W dichalcogenides on substrates, while these sheets are free, and are themselves uncertain by 0.1 to 0.35 eV. With spin–orbit shifts added, HSE06's one-electron levels missed 21 measured depths by 0.30 eV on average (14% of the gap, against a mark of 10%), mostly by being shallower, and ordered 87% of clearly different pairs rightly. Its charge transition levels missed 12 by 0.29 eV (15%), the screened hybrid's by 0.27 (14%), and both ordered only 55% rightly. HSE06 had the measured type of doping in 24 of 26 cases, and the site, shape or spin in 10 of 14, some of them measured on thicker crystals, and two hosts' ionisation energies missed by 3% on average. Before doubtful measurements were set aside those were 25 of 29, 10 of 15 and, for three hosts, 6%. No formation energy was checked against a measurement. In r²SCAN+rVV10, and mostly in Mo and W dichalcogenides, a cell about twice as large moved formation energies and levels by 0.02 eV on average (under 1% of the mean energy or gap), though a shallow carrier's can move by 0.2. In that functional VASP repeated 49 formation energies to 0.02 eV on average (0.7% of their mean size), and 99 levels to under 0.01 eV (0.3% of the gap). In 59 cases from across this kind, a search with three times the starts found an HSE06 state that was over 0.1 eV lower (4% of a typical gap) at 10 of 195 charges, by up to 0.85 eV, though at none in a Mo or W dichalcogenide.", "definitions": "A defect counts as named while its guests stay near their sites and no other atom leaves its own by most of a bond. Other defects of the same atoms, such as swaps, weren't searched in full. Charge transition levels are thermodynamic, between the lowest shapes and spins found at each charge, and include the weakly screened energy of charging a sheet in vacuum. Of the band gaps, only the screened hybrid's and G₀W₀'s have that energy too, so a level just beyond another method's edge (a negative depth) can be inside a free sheet's gap. The screened hybrid's depths can be a few tenths of an eV too large, as its gap is mostly wider than G₀W₀'s and lacks spin–orbit coupling. A substrate or a dielectric would narrow the gap, and make donors and acceptors shallower. A carrier spreads over the cell if its mean weight on the outer half of the atoms is over 60% of that on all. A charge that is only such a carrier isn't counted, and a method that doesn't hold a charge has no value for its levels. A defect that is positive at mid-gap acts as a donor, and one that is negative as an acceptor, while a neutral one may still be a deep trap. There two charges are given where a level lies within 0.1 eV, and a neutral defect's spread carrier counts as given up. The screening length is 2π times the in-plane polarisability. One-electron levels are Kohn–Sham eigenvalues above that method's valence band, aligned by the far atoms with no charge correction. They're among the ten bands on either side of the last filled one, less those that spread over the cell. Without spin or spin–orbit coupling each holds two electrons. HSE06's solid reservoirs have r²SCAN+rVV10's cells, which are scaled to its own minimum unless they hold layers, chains or molecules. In a limit that is rich in one of the host's elements, the monolayer sets the other's, and no further compound is considered. A method in which the monolayer is unstable against its elements has no such limits. Heights count from the bent sheet, and nearest atoms are in Å from the defect's middle, with z along the normal. Moments are Hirshfeld's. A small v is a vacancy.", "notes": ["At the charge +2, HSE06 didn't hold a further hole at the defect.", "In HSE06 the level to the charge -2 lies well inside the conduction band, and isn't listed."], "host_values": {"lattice_constants_Å": {"HSE06": [3.15], "r²SCAN+rVV10": [3.172], "rev-vdW-DF2": [3.17]}, "bonds_in_HSE06_Å": {"Mo–S": [2.39]}, "band_gap_eV": {"HSE06": 2.22, "screened hybrid": 2.75, "r²SCAN+rVV10": 1.77, "rev-vdW-DF2": 1.73, "r²SCAN+rVV10 with spin–orbit coupling": 1.73, "G₀W₀ from r²SCAN, on HSE06's structure": 2.49}, "valence_band_from_the_vacuum_eV": {"HSE06": -6.38, "screened hybrid": -6.66, "r²SCAN+rVV10": -6.16, "rev-vdW-DF2": -6.16, "r²SCAN+rVV10 with spin–orbit coupling": -6.12}, "static_screening_length_in_r²SCAN+rVV10_Å": 42.2, "formation_energy_eV_per_formula_unit": {"HSE06": -2.92, "r²SCAN+rVV10": -2.78, "rev-vdW-DF2": -2.68}}, "formation_energy_when_neutral_eV": {"from α-S": {"HSE06": 5.78, "r²SCAN+rVV10": 5.84, "rev-vdW-DF2": 5.58}, "Mo-rich": {"HSE06": 2.86, "r²SCAN+rVV10": 3.06, "rev-vdW-DF2": 2.91}, "S-rich": {"HSE06": 5.78, "r²SCAN+rVV10": 5.84, "rev-vdW-DF2": 5.58}}, "energy_to_part_it_into_its_two_neutral_defects_eV": {"HSE06": 0.04, "r²SCAN+rVV10": 0.09, "rev-vdW-DF2": 0.08}, "charge_with_the_Fermi_level_at_mid_gap": {"HSE06": "0", "screened hybrid": "0", "r²SCAN+rVV10": "0", "rev-vdW-DF2": "0"}, "charges_stable_within_the_gap": {"HSE06": [0, -1], "screened hybrid": [1, 0, -1]}, "charge_transition_levels": [{"transition": "(+1/0)", "from_the_vacuum_eV": {"HSE06": -6.48, "screened hybrid": -6.5, "r²SCAN+rVV10": -6.48, "r²SCAN+rVV10 with spin–orbit coupling": -6.48}, "above_the_valence_band_eV": {"HSE06": -0.1, "screened hybrid": 0.16, "r²SCAN+rVV10": -0.32, "r²SCAN+rVV10 with spin–orbit coupling": -0.35}, "below_the_conduction_band_eV": {"HSE06": 2.32, "screened hybrid": 2.6, "r²SCAN+rVV10": 2.09, "r²SCAN+rVV10 with spin–orbit coupling": 2.08}}, {"transition": "(0/-1)", "from_the_vacuum_eV": {"HSE06": -4.65, "screened hybrid": -4.64, "r²SCAN+rVV10": -4.65, "rev-vdW-DF2": -4.63, "r²SCAN+rVV10 with spin–orbit coupling": -4.65}, "above_the_valence_band_eV": {"HSE06": 1.73, "screened hybrid": 2.02, "r²SCAN+rVV10": 1.51, "rev-vdW-DF2": 1.53, "r²SCAN+rVV10 with spin–orbit coupling": 1.48}, "below_the_conduction_band_eV": {"HSE06": 0.49, "screened hybrid": 0.73, "r²SCAN+rVV10": 0.25, "rev-vdW-DF2": 0.19, "r²SCAN+rVV10 with spin–orbit coupling": 0.25}}], "agreement_of_the_methods": "HSE06, r²SCAN+rVV10 and rev-vdW-DF2 agree on the sign of the formation energy from the elements, and span 0.26 eV, or 4% of the largest. HSE06, screened hybrid, r²SCAN+rVV10 and rev-vdW-DF2 agree on its charge at mid-gap. From the vacuum, the 3 functionals' (+1/0) levels span 0.02 eV, or 1% of HSE06's gap. From the vacuum, the 4 functionals' (0/-1) levels span 0.02 eV, or 1% of HSE06's gap.", "states": [{"charge": 1, "method": "HSE06", "net_spin_μB": 1, "structure": "A site of S is empty, and around it Mo–Mo is 2.95 Å, against 3.15 Å in the perfect sheet. A site of S is empty, and around it Mo–Mo is 2.95 Å, against 3.15 Å in the perfect sheet. The two sites are 3.10 Å apart, one above the other.", "largest_moments_μB": ["Mo 0.28", "Mo 0.28", "Mo 0.28"], "one_electron_levels_in_the_gap_eV": {"HSE06": ["1.43 (×2): up, empty, 70% on Mo, 30% on S", "1.91 (×2): up, empty, 68% on Mo, 32% on S", "0.58: down, empty, 68% on Mo, 32% on S", "1.55 (×2): down, empty, 70% on Mo, 30% on S"], "r²SCAN+rVV10 with spin–orbit coupling": ["0.08: empty", "0.89: empty", "0.97: empty", "1.02: empty", "1.09: empty", "1.41 (×2): empty"]}, "charge_correction_eV": 0.76, "nearest_atoms": ["Mo 0.00 -1.70 0.00", "Mo -1.47 0.85 0.00", "Mo 1.47 0.85 0.00", "S -1.55 2.63 -1.54", "S 1.55 2.63 1.54", "S 1.55 2.63 -1.54", "S -3.05 0.03 -1.54", "S -1.55 2.63 1.54", "S 1.50 -2.66 -1.54", "S 3.05 0.03 -1.54", "S -3.05 0.03 1.54", "S 1.50 -2.66 1.54", "S 3.05 0.03 1.54", "S -1.50 -2.66 -1.54", "S -1.50 -2.66 1.54"]}, {"charge": 0, "method": "HSE06", "net_spin_μB": 0, "structure": "A site of S is empty, and around it Mo–Mo is 2.83 Å, against 3.15 Å in the perfect sheet. A site of S is empty, and around it Mo–Mo is 2.83 Å, against 3.15 Å in the perfect sheet. The two sites are 3.10 Å apart, one above the other.", "one_electron_levels_in_the_gap_eV": {"HSE06": ["1.79 (×2): empty, 70% on Mo, 30% on S"], "r²SCAN+rVV10 with spin–orbit coupling": ["1.21 (×2): empty", "1.29 (×2): empty"]}, "nearest_atoms": ["Mo 0.00 -1.63 0.00", "Mo 1.41 0.82 0.00", "Mo -1.41 0.82 0.00", "S 1.53 2.61 1.54", "S 1.53 2.61 -1.54", "S -1.53 2.61 1.54", "S -1.53 2.61 -1.54", "S 1.50 -2.63 1.54", "S 1.50 -2.63 -1.54", "S 3.03 0.02 -1.54", "S -3.03 0.02 -1.54", "S -1.50 -2.63 1.54", "S 3.03 0.02 1.54", "S -3.03 0.02 1.54", "S -1.50 -2.63 -1.54"]}, {"charge": -1, "method": "HSE06", "net_spin_μB": 1, "structure": "A site of S is empty, and around it Mo–Mo is 2.78 (×2) and 2.97 Å, against 3.15 Å in the perfect sheet. A site of S is empty, and around it Mo–Mo is 2.78 (×2) and 2.97 Å, against 3.15 Å in the perfect sheet. The two sites are 3.10 Å apart, one above the other. Of the host's atoms, these have drawn together: Mo–Mo from 3.15 to 2.78 Å (×2).", "largest_moments_μB": ["Mo 0.49", "Mo 0.48", "Mo -0.11", "Mo -0.06"], "one_electron_levels_in_the_gap_eV": {"HSE06": ["0.17: up, filled, 64% on Mo, 36% on S", "0.96: up, filled, 70% on Mo, 30% on S", "0.15: down, filled, 68% on Mo, 32% on S", "0.27: down, filled, 66% on Mo, 34% on S", "2.13: down, empty, 68% on Mo, 32% on S"], "r²SCAN+rVV10 with spin–orbit coupling": ["0.12 (×2): filled", "0.22: filled", "1.01: filled", "1.57: empty", "1.66: empty"]}, "charge_correction_eV": 0.76, "nearest_atoms": ["Mo 0.00 -1.59 0.00", "Mo 1.48 0.76 0.00", "Mo -1.48 0.76 0.00", "S -1.51 -2.61 1.54", "S -1.51 -2.61 -1.54", "S 1.51 -2.61 1.54", "S 1.51 -2.61 -1.54", "S 1.54 2.60 1.53", "S 1.54 2.60 -1.53", "S -1.54 2.60 1.53", "S -1.54 2.60 -1.53", "S -3.07 0.00 1.56", "S -3.07 0.00 -1.56", "S 3.07 0.00 1.56", "S 3.07 0.00 -1.56"]}], "run_times": ["r²SCAN+rVV10 single point in our DFT code (48 atoms): 16 s on 4 vCPUs (AMD EPYC).", "r²SCAN+rVV10 rough relaxations of the search, up to eight in turn, in our DFT code, 15 runs (46 atoms): 20 to 774 s each on 4 vCPUs (AMD EPYC, Intel Xeon).", "relaxations with a learned potential, and not DFT (46 atoms): 10 s on one shared H100.", "relaxations with the learned potential PET-MAD, and not DFT (46 atoms): 139 s on 16 vCPUs (AMD EPYC).", "r²SCAN+rVV10 single point in our DFT code, 6 runs (106 to 108 atoms): 21 to 55 s each on 16 vCPUs (AMD EPYC).", "r²SCAN+rVV10 relaxation in our DFT code, 10 runs (106 atoms): 32 to 103 s each on 16 vCPUs (AMD EPYC, Intel Xeon).", "HSE06 single point in our DFT code (108 atoms): 13 s on one H200.", "HSE06 relaxation in our DFT code, 4 runs (106 atoms): 11 to 22 s each on one H100.", "HSE06 relaxation in our DFT code, 2 runs (106 atoms): 92 to 381 s each on 16 vCPUs (AMD EPYC, Intel Xeon).", "HSE06 relaxation in our DFT code, 4 runs (106 atoms): 16 to 26 s each on one H200.", "HSE06 search for a lower electronic state in our DFT code (106 atoms): 2,187 s on 32 vCPUs (Intel Xeon).", "HSE06 search for a lower electronic state in our DFT code, 2 runs (106 atoms): 28 to 33 s each on one H200.", "r²SCAN+rVV10 search for a lower electronic state in our DFT code, 4 runs (106 atoms): 150 to 232 s each on 16 vCPUs (AMD EPYC).", "screened hybrid single point in our DFT code (108 atoms): 22 s on one H200.", "screened hybrid single point with a search for a lower electronic state in our DFT code, 3 runs (106 atoms): 32 to 94 s each on one H100.", "rev-vdW-DF2 single point in our DFT code (108 atoms): 21 s on 16 vCPUs (AMD EPYC).", "rev-vdW-DF2 relaxation with a search for a lower electronic state in our DFT code, 4 runs (106 atoms): 42 to 128 s each on 16 vCPUs (AMD EPYC).", "r²SCAN+rVV10 spin–orbit single point in our DFT code (108 atoms): 10 s on one H200.", "r²SCAN+rVV10 spin–orbit single point with a search for a lower electronic state in our DFT code (106 atoms): 34 s on one H100.", "HSE06 search for a lower electronic state in our DFT code, 2 runs (106 atoms): 33 to 51 s each on one H100.", "r²SCAN+rVV10 spin–orbit single point with a search for a lower electronic state in our DFT code, 3 runs (106 atoms): 13 to 34 s each on one H200.", "screened hybrid single point with a search for a lower electronic state in our DFT code (106 atoms): 66 s on one H200."]}